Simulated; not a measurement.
{"formula": "OsO3F2", "space_group": "P2_1/c", "property": "relaxed structure and formation energy", "method": {"name": "r²SCAN+rVV10", "program": "dft", "known_error": "On crystals of molecules or chains in our tests, it missed measured formation enthalpies by 0.07 eV per atom and volumes by 3% on average; but in 131 F-rich crystals, r²SCAN+rVV10, mostly without a U, made every volume smaller than the measured one, by 6% on average. Its competing phases and elements may have used any of our builds. Put on one zero, their energies agreed within 0.13 meV per atom in nine of ten, but about one magnetic run in fifty ended in another state."}, "notes": ["A learned potential took the relaxation's first steps, and DFT finished it. No distortion of lower symmetry was looked for, except any that an order of spins or orbitals brings, so the crystal may be unstable against one.", "The values with spin–orbit coupling rest on a further run, with no atom moved. All the others leave it out.", "The hull is built from a list of measured and predicted phases of these elements, in the same method. Most of those were relaxed by a learned potential and then loosely by DFT, which in a few left the potential's cell as it was.", "In our tests the cohesive energies of 22 transition metals missed by 0.4 eV per atom on average, and a compound carries its elements' errors in proportion.", "A label such as O1 counts that element's sites, in the structure's order.", "The formation energy is relative to hcp Os, O₂ molecules and F₂ molecules.", "Our list of phases has no other structure of this formula, so none was compared.", "The gap in r²SCAN+rVV10 is typically 20 to 30% too narrow, by our tests."], "structure": {"cell": {"a": 5.323, "b": 4.856, "c": 11.942, "beta": 98.97}, "sites": [["Os", "4e", 0.1982, 0.2219, 0.3664], ["O", "4e", 0.2453, 0.096, 0.9878], ["O", "4e", 0.3401, 0.581, 0.9044], ["O", "4e", 0.4033, 0.1305, 0.7903], ["F", "4e", 0.0481, 0.043, 0.2082], ["F", "4e", 0.1305, 0.6069, 0.1134]], "relaxed_in": "r²SCAN+rVV10", "before_relaxation": {"source": "a calculated one from the Materials Project", "space_group": "P2_1/c", "cell": {"a": 5.432, "b": 4.948, "c": 12.112, "beta": 99.08}, "sites": [["Os", "4e", 0.1968, 0.2147, 0.3651], ["O", "4e", 0.2473, 0.0999, 0.9846], ["O", "4e", 0.3358, 0.5848, 0.9052], ["O", "4e", 0.3991, 0.1457, 0.7875], ["F", "4e", 0.0447, 0.0329, 0.2096], ["F", "4e", 0.1285, 0.6058, 0.1134]]}}, "values": {"formation_energy_eV_per_atom": -1.357, "energy_above_hull_meV_per_atom": 0, "cohesive_energy_eV_per_atom": 4.51, "band_gap_eV": 2.76, "gap_is_direct": false, "least_direct_gap_eV": 2.84, "density_g_per_cm3": 6.02, "volume_Å3_per_atom": 12.7, "magnetic_order": "none", "formation_energy_with_spin_orbit_eV_per_atom": -1.352, "band_gap_with_spin_orbit_eV": 2.68, "least_direct_gap_with_spin_orbit_eV": 2.74, "dimensions_of_bonding": 1, "is_polar": false, "nearest_neighbours_Å": {"Os–O": 1.68, "Os–F": 1.89}, "neighbours": {"Os": "3 O (2 at 1.68 and 1 at 1.69 Å) and 3 F (1 at 1.89, 1 at 2.12 and 1 at 2.14 Å) [OsO₃F₃ octahedron, uneven bonds, angles 75 to 103°]", "O1": "1 Os at 1.68 Å", "O2": "1 Os at 1.68 Å", "O3": "1 Os at 1.69 Å", "F1": "2 Os at 2.12 and 2.14 Å (142° apart)", "F2": "1 Os at 1.89 Å"}, "lowest_mixture_of_other_formulas": [{"formula": "OsO4", "space_group": "C2/c", "share_of_atoms": 0.5, "formation_energy_eV_per_atom": -1.022, "structure_is_from": "the Materials Project"}, {"formula": "OsOF5", "space_group": "Pna2_1", "share_of_atoms": 0.467, "formation_energy_eV_per_atom": -1.779, "structure_is_from": "the Materials Project"}, {"formula": "O2", "space_group": "C2/m", "share_of_atoms": 0.033, "formation_energy_eV_per_atom": -0.068, "structure_is_from": "the Materials Project"}], "energy_above_that_mixture_meV_per_atom": -14}, "notes_on_the_results": {"notes": ["Through its 3 O and 3 F, Os shares corners with 2 Os (Os–F–Os 142°).", "The strongest bonds, judged by their lengths, form chains, and the shortest contact between those is O–O at 2.74 Å.", "No moments survive from a start with parallel spins.", "The band gap is indirect, from a point near k = (0, 0.2, 0) to the zone-boundary point k = (0.5, 0, 0). The least direct gap lies at Γ. Here k is in the reciprocal axes of the conventional cell."]}, "run_times": {"relaxation_and_ground_state": ["The learned potential PET-MAD, first guess at the structure, which DFT may not use (24 atoms): 12 s on 4 vCPUs (Intel Xeon).", "r²SCAN+rVV10 single point (24 atoms, 32 k-points, spin-polarised): 10 s on 16 vCPUs (AMD EPYC).", "r²SCAN+rVV10 single point (24 atoms, 24 k-points): 9 s on 4 vCPUs (AMD EPYC).", "r²SCAN+rVV10 relaxation, 2 runs (24 atoms): 11 s (120 k-points, 2 steps) and 19 s (32 k-points, 11 steps) on 16 vCPUs (AMD EPYC).", "r²SCAN+rVV10 single point with band energies, 3 runs (24 atoms, 32 k-points): from 8 s (bands at 30 k-points) to 14 s (bands at 90 k-points) on 16 vCPUs (AMD EPYC), summing to 33 s.", "r²SCAN+rVV10+SOC single point with band energies (24 atoms, 24 k-points, bands at 14 k-points): 19 s on 16 vCPUs (AMD EPYC).", "Together these used 26 vCPU-minutes."]}}